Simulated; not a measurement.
{"material": "amorphous SiO₂/largely crystalline HfO₂ with an oxide layer of 75% Na and 25% In", "family": "dipole layers between amorphous silica and largely crystalline hafnia", "design": {"dopant": "In", "codopant": "Na", "share": 75}, "added_cations_1e14_per_cm2": {"In": 1.81, "Na": 5.44}, "method": "Learned potentials made this structure. NEP89 quenched the two films, and PET-MAD relaxed them, and then, with every mass set to 25 u, melted the middle of the stack at 5000 K, held it at 3200 K for 4.5 ps, cooled it to 1400 K in 9 ps and then to 100 K, and relaxed it. r²SCAN at 500 eV (PAW, Γ point, dipole correction) then relaxed it for up to 12 steps, towards 0.12 eV/Å. Atoms tagged 0 stayed where the potentials put them, and those tagged 2 moved as one body. The undoped stacks' and crystalline oxides' values were calculated beforehand in the DFT code, with the same PAW files. A threshold shift is the vacuum step of a blank, which is the same stack with a layer of HfO₂, less this stack's.", "check_against_measurements": "This method missed its check: for six elements, differences between mean shifts were 0.32 V off, where 0.25 was allowed and predicting no change gives 0.44. That supports a large change's direction, and not its size. The other quantities are unchecked. No measured shift was compared for In. No measured shift was compared for Na.", "limits": "There is no silicon channel, gate metal or fixed charge, and the layer was put at the interface by hand. The potentials have no explicit long-range electrostatics. PET-MAD's energies favour large dipoles more than r²SCAN's do, so it probably exaggerates differences between layers. The slab's free faces can set its gap. The melt's height is fixed by an assumed volume for each oxide, which the added thickness mostly repeats.", "note": "This is one small glass. Its step scatters from glass to glass by 0.6 to 1.2 V, depending on the layer, so only the mean of many is a prediction. A state's shares are as the DFT code divides it among the atoms, and another division would give other shares.", "zero_of_the_shifts": "The blank only adds HfO₂ to HfO₂, which should shift nothing, yet its vacuum step lies 0.26 ± 0.05 V from that of the stack with no layer, for an unknown cause. So the zero of these shifts is unsure by about that much, and those from the blank were mostly more negative than the measured ones.", "threshold_shift_of_all_cells_V": {"mean": -1.382, "standard_error": 0.087, "cells": 126, "mean_from_the_stack_with_no_layer": -1.115}, "r2SCAN": {"vacuum_step_hafnia_less_silica_eV": -0.506, "slab_gap_eV": 3.078, "highest_filled_state_shares": {"Si": 0.0, "O": 0.95, "Hf": 0.04, "Na": 0.01, "In": 0.0}, "lowest_empty_state_shares": {"Si": 0.02, "O": 0.46, "Hf": 0.04, "Na": 0.08, "In": 0.4}, "threshold_shift_V": -1.36, "largest_force_left_eV_per_angstrom": 0.079, "dopants": {"In": {"effective_coordination_number": 4.6, "oxygen_bond_angstrom": 2.123, "share_of_its_oxygens_on_Si": 0.78, "share_of_its_oxygens_on_Hf": 0.22}, "Na": {"effective_coordination_number": 4.98, "oxygen_bond_angstrom": 2.393, "share_of_its_oxygens_on_Si": 0.59, "share_of_its_oxygens_on_Hf": 0.52}}, "Si_O_Si_bridges": 42, "oxygens_on_one_Si": 12, "O_O_bonds": 0}, "structure_from_the_learned_potentials": {"cell_angstrom": [10.5, 10.5, 28.0], "elements": "Si O O O O Si O Si O O O O O O O O Si O O O O Si Si O Si Si Si Si O O O O O O O O O Si O O O Si Si O O O Si O Si Si Si Si O O Si O O O O O O O Si Si O O Si Si O Si O O O O O O O Hf O O O O O O Hf Hf Hf Hf Hf Hf Hf O O Hf Hf Hf Hf Hf Hf Hf Hf Hf Hf O O O O O Hf O O O Hf O O Hf O O O O O O O O O O O O O Hf O O Hf O O O O O Hf O O O O O Na O O Na Na O Na Na In O O In O Na", "tags": "00000110011001011111111110001000100000011011111001110100100101001111111022111212111212111222212111111221221221112122111222122212221122221112211211111111111111", "positions_angstrom": [[9.438, 1.567, 7.202], [3.667, 6.087, 7.361], [10.252, 8.343, 5.582], [7.912, 2.169, 7.355], [0.241, 3.894, 8.483], [9.993, 9.449, 11.642], [2.792, 1.162, 12.147], [0.986, 3.529, 7.11], [6.335, 0.138, 7.116], [6.759, 5.322, 11.104], [4.203, 0.538, 14.219], [3.45, 8.221, 8.885], [4.907, 9.695, 5.225], [1.558, 2.317, 10.267], [9.073, 8.654, 8.081], [1.93, 5.904, 18.966], [0.652, 8.438, 14.204], [6.814, 2.78, 11.297], [2.653, 3.81, 12.351], [4.959, 7.791, 14.285], [0.632, 6.794, 14.277], [6.302, 6.764, 10.571], [8.744, 10.188, 14.044], [1.901, 9.153, 14.905], [10.161, 4.937, 9.638], [6.342, 1.71, 7.472], [2.511, 9.424, 8.295], [1.383, 8.343, 5.785], [8.634, 9.632, 12.492], [2.467, 2.821, 7.232], [5.47, 8.047, 7.165], [5.261, 2.635, 6.656], [8.218, 4.233, 13.005], [9.355, 0.16, 6.421], [1.267, 4.969, 6.436], [10.402, 2.577, 6.346], [9.43, 6.233, 8.822], [3.481, 10.419, 5.636], [10.253, 1.352, 8.596], [1.801, 10.279, 9.438], [5.311, 6.455, 9.326], [2.72, 5.62, 6.115], [4.065, 0.274, 12.636], [8.98, 4.095, 10.406], [5.954, 1.702, 9.063], [3.733, 9.213, 12.343], [2.752, 2.577, 11.35], [7.583, 8.795, 5.836], [6.082, 9.27, 6.301], [5.592, 1.967, 10.614], [4.26, 7.742, 12.808], [8.978, 7.683, 9.341], [2.229, 6.995, 5.351], [0.667, 8.847, 12.59], [9.071, 9.065, 6.492], [2.196, 9.582, 5.066], [0.417, 3.691, 13.901], [1.453, 8.596, 7.391], [3.56, 4.339, 5.448], [7.507, 7.671, 10.012], [3.37, 10.364, 7.277], [10.378, 0.387, 11.025], [4.518, 7.212, 8.174], [3.714, 2.834, 6.135], [9.397, 1.181, 13.913], [0.683, 5.534, 10.751], [10.276, 2.4, 14.651], [7.766, 4.09, 11.477], [1.03, 1.61, 15.382], [0.742, 0.995, 9.816], [4.202, 2.828, 10.607], [3.457, 1.497, 5.205], [0.325, 9.78, 20.907], [3.83, 2.006, 21.115], [7.095, 9.335, 17.501], [7.357, 1.828, 18.137], [2.021, 10.272, 17.592], [7.328, 0.534, 22.496], [5.52, 3.217, 19.369], [7.324, 9.779, 20.909], [4.453, 9.739, 16.54], [6.631, 4.181, 16.727], [2.007, 2.991, 19.292], [5.576, 6.94, 22.927], [7.244, 7.349, 18.43], [3.828, 0.532, 22.495], [7.272, 3.905, 18.619], [7.89, 0.105, 18.81], [1.933, 6.301, 16.871], [2.076, 8.371, 21.392], [9.077, 3.124, 21.411], [9.075, 4.498, 22.881], [2.078, 1.684, 22.931], [4.981, 5.503, 16.122], [5.577, 8.37, 21.391], [0.445, 9.17, 18.502], [2.668, 0.358, 15.733], [5.982, 8.862, 15.662], [4.013, 6.076, 19.151], [3.743, 2.607, 18.48], [3.841, 9.492, 18.548], [7.326, 5.79, 22.506], [3.826, 5.791, 22.506], [5.411, 8.218, 19.291], [9.076, 6.939, 22.927], [5.575, 9.745, 22.859], [6.472, 7.056, 16.475], [2.074, 4.498, 22.88], [5.578, 3.122, 21.412], [3.964, 4.595, 17.712], [8.939, 8.454, 19.252], [9.742, 0.266, 18.259], [0.326, 5.79, 22.505], [3.517, 2.052, 16.574], [3.824, 4.53, 20.926], [0.327, 0.534, 22.495], [5.451, 4.462, 14.463], [4.539, 0.761, 18.759], [3.756, 7.177, 17.481], [0.325, 4.532, 20.925], [5.576, 4.498, 22.88], [7.327, 4.532, 20.925], [2.186, 8.546, 19.375], [0.327, 2.009, 21.116], [9.079, 9.743, 22.86], [2.075, 6.94, 22.925], [3.097, 5.582, 15.391], [3.827, 7.254, 21.11], [0.326, 7.253, 21.108], [9.077, 8.369, 21.392], [8.644, 5.819, 18.428], [9.236, 3.425, 19.249], [2.078, 3.122, 21.412], [9.078, 1.682, 22.933], [7.326, 7.253, 21.109], [7.328, 2.008, 21.117], [6.034, 5.766, 18.873], [7.281, 10.116, 14.748], [10.473, 5.037, 18.903], [5.579, 1.683, 22.934], [2.078, 9.745, 22.86], [0.628, 4.744, 17.074], [0.531, 7.704, 17.194], [3.822, 9.779, 20.907], [4.683, 4.809, 12.345], [5.303, 0.705, 11.617], [9.751, 9.117, 14.774], [5.756, 1.348, 16.562], [9.81, 5.278, 15.333], [5.512, 7.442, 11.777], [1.886, 7.698, 10.801], [0.301, 2.142, 17.704], [7.325, 3.68, 14.775], [3.111, 6.657, 12.506], [9.957, 8.335, 10.458], [1.334, 5.348, 12.807], [9.105, 3.036, 15.639], [2.736, 3.375, 14.796]]}, "structure_after_r2SCAN": {"cell_angstrom": [10.5, 10.5, 28.0], "elements": "Si O O O O Si O Si O O O O O O O O Si O O O O Si Si O Si Si Si Si O O O O O O O O O Si O O O Si Si O O O Si O Si Si Si Si O O Si O O O O O O O Si Si O O Si Si O Si O O O O O O O Hf O O O O O O Hf Hf Hf Hf Hf Hf Hf O O Hf Hf Hf Hf Hf Hf Hf Hf Hf Hf O O O O O Hf O O O Hf O O Hf O O O O O O O O O O O O O Hf O O Hf O O O O O Hf O O O O O Na O O Na Na O Na Na In O O In O Na", "tags": "00000110011001011111111110001000100000011011111001110100100101001111111022111212111212111222212111111221221221112122111222122212221122221112211211111111111111", "positions_angstrom": [[9.438, 1.567, 7.202], [3.667, 6.087, 7.361], [10.252, 8.343, 5.582], [7.912, 2.169, 7.355], [0.241, 3.894, 8.483], [10.008, 9.403, 11.568], [2.839, 1.009, 12.001], [0.986, 3.529, 7.11], [6.335, 0.138, 7.116], [6.78, 5.218, 10.901], [4.228, 0.411, 14.091], [3.45, 8.221, 8.885], [4.907, 9.695, 5.225], [1.589, 2.288, 10.219], [9.073, 8.654, 8.081], [1.816, 5.797, 18.541], [0.58, 8.367, 14.127], [6.867, 2.713, 11.328], [2.688, 3.675, 12.312], [4.828, 7.495, 14.233], [0.59, 6.723, 14.222], [6.348, 6.709, 10.528], [8.647, 10.076, 13.86], [1.883, 8.994, 14.801], [10.173, 4.93, 9.64], [6.342, 1.71, 7.472], [2.511, 9.424, 8.295], [1.383, 8.343, 5.785], [8.591, 9.476, 12.325], [2.467, 2.821, 7.232], [5.47, 8.047, 7.165], [5.261, 2.635, 6.656], [8.171, 4.349, 12.95], [9.355, 0.16, 6.421], [1.267, 4.969, 6.436], [10.402, 2.577, 6.346], [9.43, 6.233, 8.822], [3.481, 10.419, 5.636], [10.253, 1.352, 8.596], [1.795, 10.268, 9.429], [5.315, 6.459, 9.311], [2.72, 5.62, 6.115], [4.117, 0.142, 12.517], [9.022, 4.032, 10.382], [6.002, 1.69, 9.058], [3.807, 9.077, 12.242], [2.794, 2.471, 11.296], [7.583, 8.795, 5.836], [6.082, 9.27, 6.301], [5.656, 1.906, 10.61], [4.259, 7.584, 12.705], [8.991, 7.676, 9.327], [2.229, 6.995, 5.351], [0.662, 8.791, 12.525], [9.071, 9.065, 6.492], [2.196, 9.582, 5.066], [0.337, 3.535, 13.627], [1.453, 8.596, 7.391], [3.56, 4.339, 5.448], [7.531, 7.664, 10.011], [3.37, 10.364, 7.277], [10.375, 0.371, 11.011], [4.518, 7.212, 8.174], [3.714, 2.834, 6.135], [9.293, 1.059, 13.671], [0.697, 5.504, 10.749], [10.192, 2.272, 14.404], [7.794, 4.061, 11.427], [0.946, 1.46, 15.113], [0.74, 0.981, 9.806], [4.26, 2.752, 10.59], [3.457, 1.497, 5.205], [0.233, 9.67, 20.563], [3.737, 1.896, 20.771], [6.983, 9.259, 17.24], [7.246, 1.766, 17.736], [1.919, 10.271, 17.396], [7.236, 0.424, 22.152], [5.455, 3.134, 19.04], [7.232, 9.67, 20.564], [4.337, 9.621, 16.335], [6.583, 4.242, 16.429], [1.901, 2.921, 18.944], [5.484, 6.831, 22.582], [7.168, 7.231, 18.158], [3.735, 0.423, 22.15], [7.185, 3.846, 18.3], [7.761, 0.086, 18.498], [1.745, 6.25, 16.423], [1.984, 8.262, 21.047], [8.985, 3.015, 21.067], [8.983, 4.389, 22.536], [1.986, 1.574, 22.587], [4.835, 5.456, 15.737], [5.485, 8.261, 21.047], [0.326, 9.097, 18.233], [2.585, 0.26, 15.543], [5.889, 8.761, 15.496], [3.885, 6.027, 18.76], [3.675, 2.554, 18.179], [3.74, 9.47, 18.321], [7.234, 5.681, 22.162], [3.734, 5.681, 22.161], [5.26, 8.122, 18.94], [8.984, 6.83, 22.582], [5.483, 9.635, 22.514], [6.413, 6.961, 16.233], [1.982, 4.389, 22.536], [5.485, 3.013, 21.068], [3.943, 4.488, 17.358], [8.865, 8.353, 18.94], [9.614, 0.189, 17.97], [0.234, 5.68, 22.16], [3.451, 1.951, 16.303], [3.732, 4.421, 20.582], [0.235, 0.424, 22.15], [5.322, 4.23, 14.193], [4.507, 0.713, 18.476], [3.646, 6.989, 17.018], [0.233, 4.422, 20.581], [5.484, 4.389, 22.536], [7.235, 4.423, 20.581], [2.102, 8.393, 19.034], [0.235, 1.899, 20.772], [8.987, 9.634, 22.515], [1.983, 6.83, 22.58], [2.908, 5.392, 14.97], [3.734, 7.144, 20.765], [0.233, 7.144, 20.764], [8.985, 8.26, 21.047], [8.567, 5.72, 18.148], [9.149, 3.301, 18.909], [1.986, 3.013, 21.067], [8.985, 1.573, 22.589], [7.234, 7.144, 20.764], [7.236, 1.899, 20.773], [5.928, 5.7, 18.627], [7.167, 9.978, 14.507], [10.404, 4.904, 18.539], [5.487, 1.573, 22.589], [1.985, 9.636, 22.516], [0.456, 4.702, 16.663], [0.406, 7.686, 16.889], [3.73, 9.669, 20.562], [4.675, 4.685, 12.092], [5.374, 0.597, 11.541], [9.673, 9.057, 14.64], [5.622, 1.222, 16.215], [9.569, 5.177, 14.932], [5.605, 7.306, 11.8], [1.836, 7.572, 10.722], [0.214, 2.013, 17.433], [7.216, 3.522, 14.584], [3.12, 6.542, 12.28], [10.037, 8.311, 10.374], [1.438, 5.244, 12.814], [9.015, 2.882, 15.392], [2.704, 3.184, 14.582]]}, "run_times": ["melt and quench of 2 cells with the learned potential PET-MAD, 64 runs (158 atoms): 2,750 to 7,012 s each on 4 vCPUs (AMD EPYC, Intel Xeon).", "r²SCAN relaxation, 126 runs (158 atoms): 117 to 786 s each on 16 vCPUs (AMD EPYC, Intel Xeon).", "HSE06 single point, 4 runs (158 atoms): 365 to 646 s each on 16 vCPUs (AMD EPYC)."]}